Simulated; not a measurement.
{"defect": "As in place of Si", "passivant": "H", "place": "3.5 Å into the Si₀.₇₅Ge₀.₂₅ from interface 1, strained Si₀.₇₅Ge₀.₂₅(001) under SiO₂", "stack": "SiO₂ on strained Si₀.₇₅Ge₀.₂₅(001)", "series": ["H beside an impurity on one Si site of Si₀.₇₅Ge₀.₂₅ (at Si88) in a stack of SiO₂ on strained Si₀.₇₅Ge₀.₂₅(001), by the impurity"], "model": "The clean cell has 208 atoms and is 10.9 × 10.9 Å in the plane. It repeats 18 Å of Si₀.₇₅Ge₀.₂₅ and 12 Å of amorphous SiO₂, with no vacuum. In the plane the Si₀.₇₅Ge₀.₂₅ has r²SCAN's lattice constant of Si (a = 5.444 Å). The alloy is ordered, but its atoms that bond to the film's anions are all Si, and so are those that bear H. Its band edges are those of a 16-atom cell of another order, which in r²SCAN lay within 0.06 eV (about 10% of the gap) of the mean of six random 64-atom ones. The film is one small, fully bonded network of about 2.2 g/cm³, which stands in for the glass. The channel's atoms with one, two and three bonds to O number 2, 5 and 2 at interface 1, and 2, 5 and 0 at interface 2. The cell has the bonds of a model of SiO₂ on Si(001). That is one of 48 networks that were annealed by switching bonds under a model of springs, with six H atoms on chosen sorts of site. The learned potential PET-MAD relaxed the lowest, and r²SCAN chose among eight for a low energy, a clean gap, a small field in the channel and a usual density. The cell was aged until 47 anneals and pushes with PET-MAD proposed nothing that r²SCAN put 0.01 eV lower. r²SCAN then relaxed its atoms and its period. A real interface has many local structures, and this is only one. The disorder of so small a cell leaves a built-in field of about 0.5 V/nm in the film, in HSE06, which shifts its levels with depth. The alloy's order has two planes of pure Si and two of half Ge in turn, which a trend with depth will follow. The three planes beside interface 2 have no Ge.", "method": "Plane-wave PAW DFT in our DFT code, with waves that fade out about a cutoff of 510 eV and end at 561, the one k-point (¼, ¼, ¼) and 0.01 eV of Gaussian smearing. The meta-GGA r²SCAN and the screened hybrid HSE06 each relaxed all the atoms, at a fixed lattice. The learned potential PET-MAD, which knows no charge, relaxed 46 starts of the bare defect and 82 with the passivant, and proposed their forms. Rough neutral single points, and then the relaxed states' orbitals, suggested which charges could be stable with the Fermi level between about -0.2 and 1.2 eV on HSE06's scale below. No charge past ±4 was tried, nor past ±2 in a cell that differs from the clean one only by an O atom or an added H. r²SCAN relaxed the likeliest forms, and any that were built by rule, with the charge +1, 0 or −1 when bare and +2, +1, 0, −1 or −2 with the passivant. In each charge that the bare defect or the passivated one held, it also relaxed any new form among the lowest two that another learned potential found from those forms and 32 or more distortions. For the bare and the passivated defect that search had two rounds, whose starts and forms are counted together, repeats included. The second had more and other distortions, and handed up to twice as many forms to r²SCAN. HSE06 relaxed the lowest of them, and further starts. Each charge's lowest state was then solved again with a free spin and a search for lower electronic states. A charge counts only if it stays at the defect, and its periodic images are removed by this study's own solution of Komsa and Pasquarello's model for layered dielectrics. The single points are only of the charges that HSE06 holds. So small a cell can't show a shallow level. A layer's band edges are calculated apart, in the same functional on a k-mesh, and lined up by the potential at its inner atoms. They are the bulk material's, and lack a thin layer's confinement, though a monolayer's are those of the lone sheet. A crystal's have r²SCAN's shift from spin–orbit coupling, which nothing else has, and a glass's lie in the tails of its bands. No energy has vibrations or temperature.", "known_errors": "Against 10 measured activation energies of H₂'s reaction with dangling bonds and of the H's loss, with zero-point terms, HSE06 was 0.35 eV off on average (16% of their size). That missed our marks, but beat predicting no change between like cases. The others' mean misses were: HISS 0.36 eV (17%), r²SCAN 0.39 eV (18%). At the Si and Ge of a channel, its barriers counted from H₂ in the gas were on average 0.33 eV too low (21%), and its energies to free an H atom 0.48 eV too high (18%). Some of the measured barriers count from H₂ dissolved in the oxide, which could move that first error by 0.1 eV (6%) either way. Those are all in Si, SiGe, SiC or SiO₂, and no other material's, passivant's or step's energy was checked. r²SCAN's anharmonic X–H stretches were on average 2.6% from 12 measured ones, some of them on free surfaces. That failed our check, as it did no better between like cases than predicting no change. Against 10 measured levels of dangling bonds at Si and SiC under SiO₂, HSE06 was 0.58 eV off on average (28% of the gap). That failed our check, as it did no better between like cases than predicting no change. On Si its +1/0 levels were on average 0.31 eV too low (28%), and its 0/−1 levels 0.13 eV too high (12%). On SiC those of a C adatom over a second-layer C, which may not be the measured centre, were 2.01 eV too high (62%). Against 46 measured levels of main-group defects in bulk crystals, placed in the middle of such stacks' channels, HSE06 gave a value for 43, and was 0.13 eV off on average (7% of the gap). That missed our marks, but beat predicting no change between like cases. Against 24 measured levels of transition metals placed likewise, HSE06 was 0.18 eV off on average (13% of the gap). That passed our check. Against 9 measured levels in insulators, which are less surely assigned, HSE06 gave a value for 7, and was 0.54 eV off on average (8% of the insulator's calculated gap), mostly too low. That missed our marks, but beat predicting no change between like cases. Against 36 measured valence offsets at insulators, HSE06 was 0.73 eV off on average (36% of their size), mostly too low. That missed our marks, but beat predicting no change between like cases. HSE06's isotropic hyperfine couplings were a median of 22% from 9 measured ones. That missed our marks, but beat predicting no change between like cases. A 4×4 k-mesh moved r²SCAN's formation energies of seven defects by up to 0.03 eV (about 1%) in a stack on Si that is 12 Å wide, and a Si vacancy's by 0.18 eV (about 5%) in one of 11 Å. The search for forms had one round unless the method says two, and it can miss a lower one, above all in a glass. After one round, a harder search put some charge over 0.1 eV lower in r²SCAN in 18 of 70 random defects, by 0.55 eV on average (19% of those formation energies) and up to 1.3. After two, a third round did so in 8 of 50 others, by 0.47 eV on average (23% of those formation energies) and up to 1.0. A state with fewer than two unpaired electrons had our DFT code's light search for lower electronic states, and its standard one lowered none of 180 such states. In 139 defects, VASP's r²SCAN levels on the same structures differed by 0.02 eV on average (0.8% of the first layer's HSE06 gap). In 73 cases drawn at random, a wider search from another seed found a passivated form over 0.1 eV lower in r²SCAN for 21, by up to 3.44 eV (74% of its binding energy). In 69 cases, VASP's r²SCAN binding energy on the same structures differed by 0.03 eV on average (0.5%).", "notes": ["In HSE06's charge 0 the passivant isn't bonded to As209, as it is in the rest. A level between the two sorts moves the passivant, which may have a barrier.", "The lone interstitial: In HSE06's charge +1 it brings the new bonds Si55–H209 and Ge61–H209. In HSE06's charge −1 it brings the new bond Si64–H209.", "Bare: None of the other charges that were tried gave HSE06 a deep level in that range. This cell can't show a shallow level.", "With the passivant: In charge 0 it lies 2.4 Å into the Si₀.₇₅Ge₀.₂₅ from interface 1, strained Si₀.₇₅Ge₀.₂₅(001) under SiO₂.", "With the passivant: At a level outside the gap of Si₀.₇₅Ge₀.₂₅, one of the two charges would in time give its carrier to those bands. It stays at the defect here, since this thin cell's gap is wider or its own atoms hold it."], "conventions": "Edges, levels and orbitals count from each functional's own valence edge of Si₀.₇₅Ge₀.₂₅, where that layer comes nearest to the bare defect, though a lone interstitial inside that layer counts from the edge at its own place. A built-in field makes that edge vary with depth, which moves any energy that changes the charge. A binding energy is what it takes to remove the passivant, and a reaction energy is negative where passivation gives energy off. An energy at an edge or at mid-gap has the Fermi level there in Si₀.₇₅Ge₀.₂₅, and each defect in its lowest held charge. Atoms keep their numbers in the clean stack, added ones follow those, and z runs across the layers. Each near atom is at its periodic image nearest the defect, so a bond may cross the cell's edge. An IAO charge is an atom's charge in our DFT code's intrinsic atomic orbitals.", "band_edges_eV": {"HSE06": {"Si₀.₇₅Ge₀.₂₅": {"valence": 0.0, "conduction": 0.91}, "amorphous SiO₂": {"valence": -3.73, "conduction": 3.74}}, "HISS": {"Si₀.₇₅Ge₀.₂₅": {"valence": 0.0, "conduction": 1.17}, "amorphous SiO₂": {"valence": -4.26, "conduction": 4.29}}, "TASK": {"Si₀.₇₅Ge₀.₂₅": {"valence": 0.0, "conduction": 0.84}, "amorphous SiO₂": {"valence": -3.55, "conduction": 4.94}}, "r²SCAN": {"Si₀.₇₅Ge₀.₂₅": {"valence": 0.0, "conduction": 0.57}, "amorphous SiO₂": {"valence": -3.13, "conduction": 3.23}}, "G₀W₀ from HSE06, in the bulk crystal, on HSE06's scale, with no like correction to the defect's levels": {"known_error": "G₀W₀'s edges aren't shown to be better than the hybrids'. It has no vertex terms or vibrations, its gap of Si is 1.41 eV, or 26% over the 1.12 measured at room temperature, and a start from r²SCAN made seven crystals' gaps 6 to 15% narrower.", "Si₀.₇₅Ge₀.₂₅": {"valence": -0.55, "conduction": 0.63}}}, "binding_energy_eV": {"against a free H atom": {"with both in charge +1": {"HSE06": 0.72, "HISS": 0.7, "r²SCAN": 0.87}, "at the valence edge": {"HSE06": 0.78, "HISS": 0.7, "r²SCAN": 1.14}, "at mid-gap": {"HSE06": 1.24, "HISS": 1.12, "r²SCAN": 1.43}, "at the conduction edge": {"HSE06": 1.7, "HISS": 1.71, "r²SCAN": 1.71}}, "against interstitial H, as found at one place 8.3 Å into the Si₀.₇₅Ge₀.₂₅": {"at the valence edge, where HSE06 gives that the charge +1": {"HSE06": -0.38, "r²SCAN": 0.09}, "at mid-gap, where HSE06 gives that the charge −1": {"HSE06": 0.54, "r²SCAN": 0.59}, "at the conduction edge, where HSE06 gives that the charge −1": {"HSE06": 0.54, "r²SCAN": 0.59}}}, "reaction_energy_at_mid-gap_eV": {"exchanging atoms with H₂ molecules": {"HSE06": 1.02, "HISS": 1.14, "r²SCAN": 0.91}}, "effect on the gap of Si₀.₇₅Ge₀.₂₅": {"bare, it has the charge +1 across the gap, as a fixed charge or an ionised donor; with the passivant, it is neutral across the gap": ["HSE06", "TASK", "r²SCAN"], "bare, it has the charge +1 across the gap, as a fixed charge or an ionised donor; with the passivant, it has a deep level in the gap": ["HISS"]}, "lowest_held_charges_as_the_Fermi_level_rises_through_that_gap": {"bare": {"HSE06": ["+1"], "HISS": ["+1"], "TASK": ["+1"], "r²SCAN": ["+1"]}, "passivated": {"HSE06": ["0"], "HISS": ["+1", "0"], "TASK": ["0"], "r²SCAN": ["0"]}}, "charge_transition_levels_eV": {"bare": "No deep level was found.", "passivated": {"+1/0": {"HSE06": -0.06, "HISS": 0.17, "TASK": -0.37, "r²SCAN": -0.27}}}, "agreement_of_the_functionals": {"spread_of_the_binding_energy_at_mid-gap": "0.31 eV, or 25% of HSE06's binding energy", "all_give_the_reaction_with_the_elements_one_sign": true}, "bare_at_mid-gap_in_HSE06": [{"charge": "+1", "net_spin_moment_mu_B": 0, "atoms": [{"atom": "As209", "bonds_angstrom": {"Si80": 2.42, "Si75": 2.425, "Si96": 2.431, "Ge91": 2.477}, "bond_angles_degrees": [105.0, 108.6, 109.3, 109.9, 110.2, 113.5], "iao_charge": 0.04}], "new_bonds_angstrom": {"Si75–As209": 2.42, "Si80–As209": 2.42, "Ge91–As209": 2.48, "Si96–As209": 2.43}, "largest_move_of_a_host_atom_angstrom": {"within 5 Å": 0.08, "beyond": 0.03}, "included_correction_for_periodic_images_eV": 0.03}], "passivated_in_HSE06": [{"charge": "+1", "net_spin_moment_mu_B": 1, "atoms": [{"atom": "As209", "bonds_angstrom": {"H210": 1.919, "Si80": 2.357, "Si75": 2.36, "Ge91": 2.414}, "bond_angles_degrees": [93.3, 104.2, 107.3, 113.9, 116.8, 117.5], "iao_charge": 0.06}, {"atom": "H210", "bonds_angstrom": {"Si96": 1.53, "As209": 1.919}, "bond_angles_degrees": [159.1], "iao_charge": -0.09}], "new_bonds_angstrom": {"Si75–As209": 2.36, "Si80–As209": 2.36, "Ge91–As209": 2.41, "Si96–H210": 1.53, "As209–H210": 1.92}, "largest_move_of_a_host_atom_angstrom": {"within 5 Å": 0.5, "beyond": 0.26}, "hirshfeld_spins": {"As209": 0.4, "Si96": 0.14}, "hyperfine_couplings_MHz": [{"atom": "As209", "isotope": "As-75", "isotropic": 414.3, "principal_values": [246.8, 248.1, 748.1]}, {"atom": "Si96", "isotope": "Si-29", "isotropic": -96.9, "principal_values": [-150.1, -70.6, -70.1]}, {"atom": "H210", "isotope": "H-1", "isotropic": 2.9, "principal_values": [-14.9, -13.3, 36.8]}, {"atom": "Si75", "isotope": "Si-29", "isotropic": 10.6, "principal_values": [4.6, 12.0, 15.2]}], "localised_orbitals": [{"eV": -0.71, "spin": "up", "filling": 1.0, "share_on_the_near_atoms": 0.56, "largest_shares": {"As209": 0.18, "H210": 0.07, "Si96": 0.06, "Ge67": 0.04}}, {"eV": 0.27, "spin": "down", "filling": 0.0, "share_on_the_near_atoms": 0.77, "largest_shares": {"As209": 0.29, "H210": 0.11, "Si96": 0.1}}], "included_correction_for_periodic_images_eV": 0.02}, {"charge": "0", "net_spin_moment_mu_B": 0, "atoms": [{"atom": "As209", "bonds_angstrom": {"Si80": 2.37, "Si75": 2.377, "Ge91": 2.468, "Si96": 2.554}, "bond_angles_degrees": [99.4, 108.6, 109.2, 109.5, 113.6, 115.8], "iao_charge": -0.03}, {"atom": "H210", "bonds_angstrom": {"Si96": 1.554}, "iao_charge": -0.19}], "new_bonds_angstrom": {"Si75–As209": 2.38, "Si80–As209": 2.37, "Ge91–As209": 2.47, "Si96–As209": 2.55, "Si96–H210": 1.55}, "largest_move_of_a_host_atom_angstrom": {"within 5 Å": 0.36, "beyond": 0.15}, "included_correction_for_periodic_images_eV": 0.0, "near_atoms_angstrom": {"H210": [-0.08, 0.22, 1.24], "As209": [0.08, -0.22, -1.24], "Si96": [-1.15, 1.11, 0.56], "Ge91": [1.54, -1.59, 0.2], "Si75": [1.45, 1.13, -2.65], "Si80": [-1.27, -1.64, -2.58], "Si104": [-0.18, 2.84, 1.68], "Ge103": [-2.74, 0.23, 2.07], "Si99": [3.08, -0.37, 1.55], "Si102": [0.47, -3.34, 1.39], "Si87": [-2.58, 2.39, -1.03], "O190": [2.33, 0.25, 2.85], "O196": [0.43, 2.11, 3.02], "O191": [-0.05, -0.49, 3.73], "Si83": [2.71, 2.45, -1.2], "Si131": [1.02, 0.74, 3.65], "H109": [0.01, -2.89, 2.72], "Si85": [-2.6, -2.83, -1.04], "Si125": [-1.62, -0.92, 3.91]}}], "hydrogen's_vibrations_in_r²SCAN": {"charge": "0", "stretches_with_only_that_bond's_atoms_moving_per_cm": [{"bond": "Si96–H210", "length_angstrom": 1.553, "with_H": {"harmonic": 1741, "anharmonic_fundamental": 1639}, "with_D": {"harmonic": 1253, "anharmonic_fundamental": 1200}}], "harmonic_modes_of_its_H_with_all_other_atoms_held_per_cm": [582, 1034, 1719], "their_zero_point_energy_eV": {"H": 0.207, "D": 0.146}}, "higher_forms_with_the_passivant": {"charge +1": {"HSE06": [{"eV_higher": 0.08, "net_spin_moment_mu_B": 1, "new_bonds_angstrom": {"Si75–As209": 2.42, "Si80–As209": 2.37, "Ge91–As209": 2.47, "Si96–As209": 2.5, "Si96–H210": 1.56}}], "r²SCAN": [{"eV_higher": 0.04, "net_spin_moment_mu_B": 1, "new_bonds_angstrom": {"Si75–As209": 2.41, "Si80–As209": 2.37, "Ge91–As209": 2.48, "Si96–As209": 2.53, "Si96–H210": 1.56}}, {"eV_higher": 0.09, "net_spin_moment_mu_B": 1, "new_bonds_angstrom": {"Si75–As209": 2.38, "Si80–As209": 2.37, "Ge91–H210": 1.61, "Si96–As209": 2.38, "As209–H210": 1.82}}, {"eV_higher": 0.14, "net_spin_moment_mu_B": 1, "new_bonds_angstrom": {"Si75–As209": 2.42, "Si80–As209": 2.43, "Ge91–As209": 2.49, "Si96–As209": 2.44, "Si102–H210": 1.52}, "broken_bonds_angstrom": {"Si97–Si102": 2.83}}, {"eV_higher": 0.22, "net_spin_moment_mu_B": 1, "new_bonds_angstrom": {"Si75–As209": 2.41, "Si80–H210": 1.55, "Ge91–As209": 2.44, "Si96–As209": 2.37, "As209–H210": 1.88}}]}, "charge 0": {"HSE06": [{"eV_higher": 0.21, "net_spin_moment_mu_B": 0, "new_bonds_angstrom": {"Si75–As209": 2.34, "Si80–As209": 2.36, "Ge91–H210": 1.53, "Si96–As209": 2.4}}], "r²SCAN": [{"eV_higher": 0.14, "net_spin_moment_mu_B": 0, "new_bonds_angstrom": {"Si75–As209": 2.42, "Si80–As209": 2.43, "Si80–H210": 1.6, "Ge91–As209": 2.48, "Si96–As209": 2.41}}, {"eV_higher": 0.3, "net_spin_moment_mu_B": 0, "new_bonds_angstrom": {"Si75–As209": 2.42, "Si80–As209": 2.42, "Ge91–As209": 2.51, "Si96–As209": 2.43, "Si102–H210": 1.58}}, {"eV_higher": 0.42, "net_spin_moment_mu_B": 0, "new_bonds_angstrom": {"Si80–As209": 2.41, "Ge91–As209": 2.45, "Si96–As209": 2.41, "As209–H210": 1.63}}]}}, "charges_tried_and_not_held_with_the_passivant": {"r²SCAN": {"+2": "a hole lay in the stack's own filled states, wholly or in part", "−1": "an electron lay in the stack's own empty states, wholly or in part", "−2": "an electron lay in the stack's own empty states, wholly or in part"}}, "run_times": ["r²SCAN relaxation in our DFT code, 25 runs (208 to 209 atoms): 37 to 507 s each on 16 vCPUs (AMD EPYC, AMD EPYC 9755, AMD EPYC 9R45, Intel Xeon, Intel Xeon 6975P-C, Intel Xeon Platinum 8488C).", "search of the defect's forms with the learned potential PET-MAD, 6 runs (208 to 209 atoms): 200 to 418 s each on 16 vCPUs (AMD EPYC, Intel Xeon).", "r²SCAN single point with a search for lower states in our DFT code, 4 runs (208 to 209 atoms): 89 to 239 s each on 16 vCPUs (AMD EPYC, AMD EPYC 9R45, Intel Xeon 6975P-C).", "r²SCAN rough single points on the proposed forms in our DFT code, 14 runs (208 to 209 atoms): 23 to 177 s each on 16 vCPUs (AMD EPYC, AMD EPYC 9755, Intel Xeon, Intel Xeon 6975P-C).", "r²SCAN relaxation in our DFT code, 38 runs (208 to 209 atoms): 11 to 34 s each on one H100.", "relaxations with a learned potential, and not DFT, 14 runs (208 to 209 atoms): 5 to 14 s each on one shared H100.", "r²SCAN single point with a search for lower states in our DFT code, 7 runs (208 to 209 atoms): 12 to 21 s each on one H100.", "HSE06 relaxation in our DFT code, 8 runs (208 to 209 atoms): 219 to 1,357 s each on 16 vCPUs (AMD EPYC, AMD EPYC 9755, AMD EPYC 9R45, Intel Xeon, Intel Xeon 6975P-C).", "HSE06 single point with a search for lower states in our DFT code, 4 runs (208 to 209 atoms): 31 to 37 s each on one H100.", "HSE06 relaxation in our DFT code, 10 runs (208 to 209 atoms): 13 to 28 s each on one H100.", "HISS single point with a search for lower states in our DFT code, 3 runs (208 to 209 atoms): 45 to 63 s each on one H100.", "HISS single point with a search for lower states in our DFT code (208 atoms): 58 s on one H200.", "TASK single point with a search for lower states in our DFT code, 3 runs (208 to 209 atoms): 11 to 14 s each on one H100.", "TASK single point with a search for lower states in our DFT code (208 atoms): 91 s on 16 vCPUs (AMD EPYC).", "r²SCAN displacements of hydrogen in our DFT code (209 atoms): 396 s on 16 vCPUs (Intel Xeon 6975P-C).", "HSE06 single point with a search for lower states in our DFT code, 3 runs (209 atoms): 539 to 1,024 s each on 32 vCPUs (AMD EPYC 9755, Intel Xeon)."]}